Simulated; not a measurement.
{"formula": "SrMgNiH4", "space_group": "P2_13", "property": "Seebeck coefficient against doping and temperature", "of": {"carriers": "holes"}, "method": {"name": "Boltzmann equation at a constant relaxation time, on r²SCAN's bands with spin–orbit coupling", "program": "The DFT code and BoltzTraP2 26.3.1", "known_error": "In our only tests with gaps over 1 eV in r²SCAN, on three oxides and TiCoSb, whose gaps reach 2.2 eV, it fell short of all 14 measured coefficients, typically by a third."}, "notes": ["BoltzTraP2 interpolated the bands from 114 k-points that symmetry leaves distinct, and misses further points near the edges by about 2 meV.", "Each mass is that of one parabolic band with as many holes and the same conductivity or Seebeck coefficient.", "While one sign of carrier conducts, the coefficient depends on how the relaxation time changes with energy, and not on its length. The second set of values has scattering in proportion to the density of states, which in doped crystals missed measurements by more, nearly always falling short, and sometimes had the wrong sign.", "Doping only moves the Fermi level in the static crystal's bands, which is crude at 10²¹ per cm³. Phonon drag and polarons are left out, and whether the crystal can be so doped or so heated isn't calculated.", "The remaining notes are on the crystal's structure and ground state.", "The gap in r²SCAN is typically 20 to 30% too narrow, by our tests."], "caution": "Some of these results are doubtful; see the notes after them.", "structure": {"cell": {"a": 6.873}, "sites": [["Sr", "4a", 0.337, 0.337, 0.337], ["Mg", "4a", 0.652, 0.652, 0.652], ["Ni", "4a", 0.0612, 0.0612, 0.0612], ["H", "4a", 0.9279, 0.9279, 0.9279], ["H", "12b", 0.0398, 0.5816, 0.2337]], "relaxed_in": "r²SCAN", "starting_structure": "a measured one, of the deuterated compound, from the Crystallography Open Database"}, "values": {"net_doping_per_cm3": [1e+18, 1e+19, 1e+20, 1e+21], "seebeck_coefficient_microvolt_per_K": {"300 K": [752, 554, 356, 162], "600 K": [808, 610, 412, 213], "900 K": [840, 642, 444, 245]}, "seebeck_coefficient_with_scattering_by_density_of_states_microvolt_per_K": {"300 K": [704, 506, 310, 130], "600 K": [787, 588, 390, 196], "900 K": [830, 632, 433, 237]}, "conductivity_over_relaxation_time_1e18_per_ohm_m_s": {"300 K": [0.011, 0.11, 1.0, 9.3], "600 K": [0.007, 0.07, 0.69, 6.4], "900 K": [0.0052, 0.052, 0.52, 4.9]}, "fermi_level_below_the_valence_band_top_eV": {"300 K": [-0.17, -0.11, -0.05, 0.02], "600 K": [-0.39, -0.28, -0.16, -0.03], "900 K": [-0.64, -0.46, -0.28, -0.09]}, "conductivity_mass_in_electron_masses": {"300 K": [2.7, 2.7, 2.7, 3.0], "600 K": [4.0, 4.0, 4.1, 4.4], "900 K": [5.4, 5.4, 5.4, 5.8]}, "seebeck_mass_in_electron_masses": {"300 K": [7.4, 7.4, 7.4, 6.8], "600 K": [5.7, 5.7, 5.7, 5.4], "900 K": [4.9, 4.9, 4.9, 4.7]}, "highest_power_factor_over_relaxation_time_1e10_W_per_m_K2_s": {"300 K": 25, "600 K": 29, "900 K": 29}, "doping_at_that_power_factor_per_cm3": {"300 K": 8e+20, "600 K": 1e+21, "900 K": 1e+21}, "seebeck_coefficient_at_that_power_factor_microvolt_per_K": {"300 K": 184, "600 K": 213, "900 K": 245}, "gap_of_these_bands_eV": 2.1}, "ground_state": {"method": "r²SCAN", "program": "dft", "energy_above_hull_meV_per_atom": 0, "magnetic_order": "none"}, "notes_on_the_results": {"notes": ["The bands have a gap of 2.10 eV, against a gap of 2.11 eV without spin–orbit coupling.", "Within 0.3 eV of their top, the valence bands have maxima at M (3 valleys, shared by 2 bands), at a point near k = (0.5, 0.5, 0.3) (6 valleys, shared by 2 bands, 0.16 eV lower) and at Γ (one valley, 0.22 eV lower). Here k is in the reciprocal axes of the conventional cell. Valleys with a barrier of under 15 meV between them count as one.", "The highest power factor is sought among the dopings of 10¹⁷ to 10²¹ per cm³ that give the coefficient the carriers' own sign, and leave the Fermi level within 0.5 eV of the gap. At 600 and 900 K it is still rising at one of those limits."]}, "run_times": {"this_property": ["r²SCAN+SOC single point with band energies, 3 runs (28 atoms, 32 k-points): from 24 s (bands at 15 k-points) to 76 s (bands at 90 k-points) on 16 vCPUs (AMD EPYC), summing to 2.4 min.", "BoltzTraP2, band interpolation and Boltzmann transport (28 atoms, 42 bands, 114 irreducible k-points): 10 s on 4 vCPUs (Intel Xeon).", "BoltzTraP2, band interpolation and search for valleys (28 atoms, 42 bands, 114 irreducible k-points): 4 s on 4 vCPUs (Intel Xeon).", "Together these used 39 vCPU-minutes."]}}